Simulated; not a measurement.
{"formula": "HfTiMnIn", "space_group": "P4mm", "property": "Bader charges", "method": {"name": "r²SCAN, with Bader's analysis of the density", "program": "our DFT code", "known_error": "In our tests on over 100 crystals, our DFT code's and VASP's mean charges of an element differed by 0.01 e in the median, and by about 0.3 e at most, in perchlorates, where our DFT code's match a calculation with all the electrons."}, "notes": ["A Bader charge is not an oxidation state: in a salt it's usually smaller, and in an alloy it also counts how the atoms share the space.", "Our own script averages the atoms' charges, and gives any maximum of the density on a bond between two like atoms of a non-metal or metalloid to those atoms.", "Electrons between the atoms, as in an electride, count as an atom's unless the density has a maximum there.", "The values leave out spin–orbit coupling.", "The remaining notes are on the crystal's structure and ground state.", "r²SCAN can give a metal moments that are too large, or that the real one lacks, and can choose the wrong order."], "values": {"mean_charges_e": {"Hf": 0.9, "Ti": 0.97, "Mn": -0.96, "In": -0.91}, "mean_basin_volumes_Å3": {"Hf": 17.5, "Ti": 12.2, "Mn": 17.9, "In": 24.9}}, "structure": {"cell": {"a": 3.255, "c": 6.841}, "sites": [["Hf", "1a", 0, 0, 0], ["Ti", "1a", 0, 0, 0.4263], ["Mn", "1b", 0.5, 0.5, 0.2414], ["In", "1b", 0.5, 0.5, 0.6941]], "relaxed_in": "r²SCAN", "starting_structure": "a calculated one from the Alexandria database"}, "ground_state": {"method": "r²SCAN", "program": "our DFT code", "energy_above_hull_meV_per_atom": 62, "magnetic_order": "ferrimagnetic"}, "run_times": {"this_property": ["Our DFT code, r²SCAN single point with Bader charges (4 atoms, 2,800 k-points, spin-polarised): 2.1 min on 4 vCPUs (AMD EPYC)."]}}